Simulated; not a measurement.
{"property": "core-level binding energies and their shifts (XPS)", "surface": "bare β-Si₃N₄(10-10)", "species": "HNMe2 (dimethylamine), adsorbed whole. Its N is bonded to 1 Si of the surface. Within the slab 3 Si–N bonds opened and 3 Si–N bonds formed.", "structure_from": "r²SCAN+rVV10 in our DFT code relaxed it, after a search with a learned potential. It's the lowest structure found in which the adsorbate stays whole, and its reactions, which may lead lower, weren't searched for. In that functional it lies at -2.81 eV from the clean slab and the free adsorbate.", "slab": "The slab was cut from the bulk crystal, with six planes of Si. Its lowest layers are held at the bulk's places, and their cut bonds are capped with H. Its top was annealed with the learned potential PET-MAD-S 1.6, and r²SCAN+rVV10 then chose among several forms. Here its cell has 36 Si, 49 N, 19 H and 2 C in all, on 1.32 nm², which makes 0.76 of the added species per nm². This is the cleaved face, on which half of the threefold Si atoms have sunk towards a fourth N. It has states in the gap.", "definition": "A binding energy is the energy that takes one electron out of that atom's core shell, with the other electrons relaxed and the nuclei held, as in the main line of an X-ray photoelectron spectrum (XPS). It counts from the clean face's vacuum level, with the substrate's own lines held where they are on the clean face, as spectra are aligned in practice. A measured spectrum counts from the sample's Fermi level, and so lies several eV lower, so it's the distances between the lines here, the substrate's included, that compare with one. A shift is this line less the other, so that a positive one is a higher binding energy. Its initial-state part is the change in the depth of the shell's Kohn–Sham level without a hole, and its final-state part is the rest, which is negative where the hole is better screened. Satellites, multiplets and vibrations are left out.", "method": "Plane-wave PAW DFT in VASP 6.6.1, in r²SCAN, HSE06 and PBEsol, all on that one structure, with a cutoff of 450 eV, real-space projectors, Gaussian smearing of 0.05 eV, the Γ point, and the Coulomb kernel cut off across the vacuum. The PAW files are Si_GW, N_GW, H and C. Each energy is the difference of two self-consistent total energies, with and without the hole (ΔSCF). The hole is spherical and has no spin, and the rest of the core is frozen. The runs have no spin. The electron leaves the slab. Our own classical correction turns the thin slab, with a hole in every cell, into a thick solid with one hole. It treats the hole as a charge in a layered dielectric (after Komsa and Pasquarello, Phys. Rev. Lett. 110, 095505, 2013), whose permittivity is the slab's own answer to a field in r²SCAN. With a hole the bands' fillings are held, with few or no empty bands, so VASP's warnings of too few bands and of their order are expected. The energy is minimised until a step gains under 3 meV, or for at most 16 steps (twice, if those still gain over 30), in PBEsol from the ground state's orbitals, and then in each other functional from the last one's. That aims at the state which grows out of the ground state, though where the hole pulls an empty level down, electrons can drift into it. Charges are Bader's, from critic2, and count the hole's own. They're only a rough guide to a shift, since a hole makes its atom's basin swell, and the border between two atoms of one element moves easily. So a species' gain of Bader electrons overstates what the hole draws from the slab, most of all where its atom is bonded to the surface. A bond here is a distance within about 0.4 Å of the sum of two covalent radii.", "scale": "The calculation gives only differences, so each functional is made to match one measured line of each element, which no shift depends on: N 1s at 405.52 eV in NH3 gas (as given by Jana and Herbert, 2023); C 1s at 290.84 eV in CH4 gas (as given by Wang and Chong, 2025); Si 2p3/2 at 107.1 eV in SiH4 gas (our estimate from the 107.3 eV that Ozaki et al., 2016 give for Si 2p, which we take for the doublet's centre).", "known_errors": "Our lab check was on OH, water and small molecules on oxides, half of them on TiO₂. r²SCAN missed 14 measured shifts between two lines of one element in one sample by 0.30 eV on average, or 11% of their mean size (HSE06 by 0.31 eV and PBEsol by 0.29 eV), and by 1.1 at most, and had the right sign in 14 of the 14 of 0.2 eV or more. It missed 4 distances between lines of unlike elements by 0.34 eV on average, or 0.16% (HSE06 by 0.26 eV and PBEsol by 0.53 eV), and by 0.5 at most. That met our own marks. It had no case like this one, with such a species on this sort of substrate, so these values' errors may be larger. On the molecules by which we chose the PAW files, r²SCAN's shifts differed on average from those of all-electron PySCF, whose whole core relaxes, by 0.04 eV for N (1%; 8 molecules; 0.02 eV in the final-state part alone), 0.05 eV for C (1%; 10 molecules; 0.03 eV in the final-state part alone) and 0.18 eV for Si (7%; 6 molecules; 0.11 eV in the final-state part alone). In tests on a few insulators and semiconductors, a line moved by 0.03 eV on average and 0.16 at most with the holes twice as far apart, at the same coverage (21 holes, in PBEsol); by 0.03 eV on average and 0.10 at most with a thicker slab (9 holes, in PBEsol); by 0.01 eV on average and 0.08 at most with a finer k-mesh (15 holes, in PBEsol); by 0.03 eV on average and 0.13 at most with a cutoff of 600 eV and exact projectors (9 holes, in r²SCAN). Between our thin slabs of one compound, the distance of the substrate's own lines from each other varies by up to about 0.4 eV (0.7 in SrTiO₃). No shift of a surface species from a free molecule was checked against measurements, and such a one also has the error of the face's vacuum level. The lines are for this coverage, and include the field of the species in the other cells. In three PBEsol tests outside metals, a quarter of the coverage moved a line by 0.14 to 0.37 eV, or 14 to 27% of the species' change to the vacuum level. A line also depends on its structure: bonds 0.02 Å shorter moved one molecule's Hf 4f by 0.22 eV.", "not_calculated": "The lines of 1 further sort of atom in or beside the species.", "substrate": {"about": "Its own lines are of a hole on one atom near the clean slab's middle, which is only 2 Å under its outermost atoms, moved by their initial-state shifts to the mean of that element's atoms there.", "binding_energy_eV": {"Si 2p3/2": {"r²SCAN": 107.39, "HSE06": 107.44, "PBEsol": 107.27}, "N 1s": {"r²SCAN": 403.51, "HSE06": 403.59, "PBEsol": 403.66}}, "standard_deviation_of_those_atoms'_levels_in_r²SCAN_eV": {"Si": 0.34, "N": 0.62}, "electronic_permittivity_in_the_slab's_middle_in_r²SCAN": 4.0, "change_of_the_vacuum_level_from_the_clean_face's_in_r²SCAN_eV": -1.47}, "lines": [{"line": "N 1s", "atom": "N1", "which_is": "N in HNMe2, bonded to H and 2 C, and to Si of the surface", "atoms_like_it_with_itself": 1, "bond_lengths_ang": {"H": [1.02], "C": [1.49, 1.5], "surface Si": [1.88]}, "height_over_the_clean_face's_outermost_heavy_atom_ang": 2.1, "binding_energy_eV": {"r²SCAN": 408.04, "HSE06": 408.09, "PBEsol": 408.06}, "shifts": [{"from": "the substrate's own line", "eV": {"r²SCAN": 4.53, "HSE06": 4.5, "PBEsol": 4.4}, "initial-state_part_in_r²SCAN_eV": 3.58, "final-state_part_in_r²SCAN_eV": 0.95}, {"from": "free HNMe2's N bonded to H and 2 C", "eV": {"r²SCAN": 3.18, "HSE06": 3.21, "PBEsol": 3.1}, "initial-state_part_in_r²SCAN_eV": 4.72, "final-state_part_in_r²SCAN_eV": -1.54}], "in_r²SCAN": {"bader_charge_without_and_with_the_hole_e": [-1.37, -1.29], "species'_gain_of_bader_electrons_with_the_hole": 0.15, "correction_for_the_hole's_images_already_included_eV": 2.3}}, {"line": "C 1s", "atom": "C2", "which_is": "C in HNMe2, bonded to 3 H and N", "atoms_like_it_with_itself": 2, "bond_lengths_ang": {"H": [1.09, 1.09, 1.09], "N": [1.5]}, "height_over_the_clean_face's_outermost_heavy_atom_ang": 2.7, "binding_energy_eV": {"r²SCAN": 292.75, "HSE06": 292.79, "PBEsol": 292.68}, "shifts": [{"from": "free HNMe2's C bonded to 3 H and N", "eV": {"r²SCAN": 1.35, "HSE06": 1.37, "PBEsol": 1.27}, "initial-state_part_in_r²SCAN_eV": 2.55, "final-state_part_in_r²SCAN_eV": -1.2}], "in_r²SCAN": {"bader_charge_without_and_with_the_hole_e": [0.18, -0.81], "species'_gain_of_bader_electrons_with_the_hole": 0.12, "range_of_the_like_atoms'_initial-state_shifts_from_this_one_eV": [0.0, 0.22], "correction_for_the_hole's_images_already_included_eV": 2.38}}, {"line": "Si 2p3/2", "atom": "Si3", "which_is": "surface Si bonded to 3 N, and to N of the species", "atoms_like_it_with_itself": 1, "bond_lengths_ang": {"N": [1.67, 1.69, 1.69], "species N": [1.88]}, "height_over_the_clean_face's_outermost_heavy_atom_ang": 0.3, "binding_energy_eV": {"r²SCAN": 108.02, "HSE06": 108.1, "PBEsol": 107.9}, "shifts": [{"from": "the substrate's own line", "eV": {"r²SCAN": 0.64, "HSE06": 0.66, "PBEsol": 0.63}, "initial-state_part_in_r²SCAN_eV": 0.48, "final-state_part_in_r²SCAN_eV": 0.16}], "in_r²SCAN": {"bader_charge_without_and_with_the_hole_e": [3.08, 3.07], "correction_for_the_hole's_images_already_included_eV": 2.01}}, {"line": "N 1s", "atom": "N4", "which_is": "surface N bonded to 4 Si", "atoms_like_it_with_itself": 3, "bond_lengths_ang": {"Si": [1.84, 1.85, 1.86, 2.08]}, "height_over_the_clean_face's_outermost_heavy_atom_ang": -1.9, "binding_energy_eV": {"r²SCAN": 404.12, "HSE06": 404.22, "PBEsol": 404.22}, "shifts": [{"from": "the substrate's own line", "eV": {"r²SCAN": 0.6, "HSE06": 0.64, "PBEsol": 0.56}, "initial-state_part_in_r²SCAN_eV": 1.04, "final-state_part_in_r²SCAN_eV": -0.44}], "in_r²SCAN": {"bader_charge_without_and_with_the_hole_e": [-2.3, -1.75], "range_of_the_like_atoms'_initial-state_shifts_from_this_one_eV": [-0.01, 0.05], "correction_for_the_hole's_images_already_included_eV": 1.84}}, {"line": "N 1s", "atom": "N5", "which_is": "surface N bonded to 3 Si", "atoms_like_it_with_itself": 3, "bond_lengths_ang": {"Si": [1.75, 1.76, 1.77]}, "height_over_the_clean_face's_outermost_heavy_atom_ang": -2.0, "binding_energy_eV": {"r²SCAN": 403.23, "HSE06": 403.31, "PBEsol": 403.37}, "shifts": [{"from": "the substrate's own line", "eV": {"r²SCAN": -0.28, "HSE06": -0.28, "PBEsol": -0.29}, "initial-state_part_in_r²SCAN_eV": -0.1, "final-state_part_in_r²SCAN_eV": -0.18}], "in_r²SCAN": {"bader_charge_without_and_with_the_hole_e": [-2.32, -1.75], "range_of_the_like_atoms'_initial-state_shifts_from_this_one_eV": [-0.32, 0.0], "correction_for_the_hole's_images_already_included_eV": 1.83}}, {"line": "Si 2p3/2", "atom": "Si6", "which_is": "surface Si bonded to 4 N", "atoms_like_it_with_itself": 3, "bond_lengths_ang": {"N": [1.68, 1.68, 1.71, 2.08]}, "height_over_the_clean_face's_outermost_heavy_atom_ang": -0.6, "binding_energy_eV": {"r²SCAN": 108.24, "HSE06": 108.38, "PBEsol": 108.1}, "shifts": [{"from": "the substrate's own line", "eV": {"r²SCAN": 0.85, "HSE06": 0.94, "PBEsol": 0.83}, "initial-state_part_in_r²SCAN_eV": 0.95, "final-state_part_in_r²SCAN_eV": -0.1}], "in_r²SCAN": {"bader_charge_without_and_with_the_hole_e": [2.99, 2.78], "range_of_the_like_atoms'_initial-state_shifts_from_this_one_eV": [0.0, 0.19], "correction_for_the_hole's_images_already_included_eV": 1.9}}], "agreement_of_the_functionals": {"shifts_whose_sign_they_agree_on": 7, "shifts_whose_sign_they_disagree_on": 0, "their_mean_span": "0.08 eV, or 5% of the shifts' mean size"}, "clean_face's_top_atoms'_binding_energies_in_r²SCAN_eV": ["N bonded to 2 Si, 0.0 Å deep: 400.91", "Si bonded to 3 N, 0.1 Å deep: 108.28", "N bonded to 3 Si, 0.4 Å deep: 403.96", "Si bonded to 4 N, 0.7 Å deep: 106.92", "Si bonded to 4 N, 0.6 Å deep: 108.38", "N bonded to 4 Si, 1.9 Å deep: 404.13"], "structure": {"about": "In Å, with z along the outward normal. The atoms with lines are numbered, and the rest of the species and the slab's nearest atoms follow.", "cell_ang": [[11.558, 0.0, 0.0], [-1.572, 11.451, 0.0], [0.0, 0.0, 21.0]], "atoms": ["N1 0.00 0.00 0.00", "C2 0.83 1.10 0.59", "Si3 0.06 0.10 -1.87", "N4 -0.92 3.39 -4.06", "N5 5.82 -2.13 -4.16", "Si6 -1.97 2.16 -2.74", "C -1.39 -0.01 0.54", "H -1.94 -0.85 0.11", "H -1.36 -0.09 1.62", "H -1.87 0.92 0.26", "H 0.44 -0.89 0.25", "H 1.83 1.06 0.16", "H 0.87 0.98 1.67", "H 0.38 2.05 0.31", "N -0.97 -1.06 -2.49", "N -3.09 0.91 -2.66", "N -0.45 1.67 -2.19", "N 1.69 -0.19 -2.19", "N -2.67 3.61 -2.18", "Si 5.67 -2.28 -5.90", "Si 7.07 -2.83 -3.13", "Si 4.95 -1.00 -3.13", "Si -0.89 3.44 -5.90", "Si -1.69 4.79 -3.13", "Si 0.57 2.78 -3.13", "N 6.08 -4.01 -2.17", "N 3.91 -2.13 -2.18", "N 6.72 -1.09 -6.57", "N -0.35 1.86 -6.35", "Si 4.46 -3.68 -2.25", "N 6.22 -3.87 -6.35", "N -2.54 3.77 -6.35", "N 4.03 -1.96 -6.35", "N 7.84 -4.24 -4.05", "N -2.93 5.50 -4.16", "N 3.46 -0.43 -4.06", "N 1.48 1.71 -4.19", "N 7.94 -1.89 -2.15"]}, "run_times": ["the ground state of a slab in VASP, in PBEsol and then r²SCAN and then HSE06, with its answer to a field (106 atoms): 611 s on 16 vCPUs (Intel Xeon).", "a core hole of a slab in VASP, in PBEsol and then r²SCAN and then HSE06, 6 runs (106 atoms): 308 to 466 s each on 16 vCPUs (AMD EPYC, Intel Xeon)."]}